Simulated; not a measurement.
{"material": "amorphous SiO₂/largely crystalline HfO₂ with an oxide layer of 75% Sr and 25% Ca", "family": "dipole layers between amorphous silica and largely crystalline hafnia", "design": {"dopant": "Sr", "codopant": "Ca", "share": 25}, "added_cations_1e14_per_cm2": {"Ca": 1.81, "Sr": 5.44}, "method": "Learned potentials made this structure. NEP89 quenched the two films, and PET-MAD relaxed them, and then, with every mass set to 25 u, melted the middle of the stack at 5000 K, held it at 3200 K for 4.5 ps, cooled it to 1400 K in 9 ps and then to 100 K, and relaxed it. r²SCAN at 500 eV (PAW, Γ point, dipole correction) then relaxed it for up to 12 steps, towards 0.12 eV/Å. Atoms tagged 0 stayed where the potentials put them, and those tagged 2 moved as one body. The undoped stacks' and crystalline oxides' values were calculated beforehand in the DFT code, with the same PAW files. A threshold shift is the vacuum step of a blank, which is the same stack with a layer of HfO₂, less this stack's.", "check_against_measurements": "This method missed its check: for six elements, differences between mean shifts were 0.32 V off, where 0.25 was allowed and predicting no change gives 0.44. That supports a large change's direction, and not its size. The other quantities are unchecked. No measured shift was compared for Ca. Measured with Sr alone, in other stacks: the most negative of five caps of unknown dose (Kirsch et al., Applied Physics Letters, 2008), whose shifts were 0.25 to 0.6 V in size (Sivasubramani et al., VLSI Symposium 2007).", "limits": "There is no silicon channel, gate metal or fixed charge, and the layer was put at the interface by hand. The potentials have no explicit long-range electrostatics. PET-MAD's energies favour large dipoles more than r²SCAN's do, so it probably exaggerates differences between layers. The slab's free faces can set its gap. The melt's height is fixed by an assumed volume for each oxide, which the added thickness mostly repeats.", "note": "This is one small glass. Its step scatters from glass to glass by 0.6 to 1.2 V, depending on the layer, so only the mean of many is a prediction. A state's shares are as the DFT code divides it among the atoms, and another division would give other shares.", "zero_of_the_shifts": "The blank only adds HfO₂ to HfO₂, which should shift nothing, yet its vacuum step lies 0.26 ± 0.05 V from that of the stack with no layer, for an unknown cause. So the zero of these shifts is unsure by about that much, and those from the blank were mostly more negative than the measured ones.", "threshold_shift_of_all_cells_V": {"mean": -1.085, "standard_error": 0.088, "cells": 127, "mean_from_the_stack_with_no_layer": -0.816}, "r2SCAN": {"vacuum_step_hafnia_less_silica_eV": 0.045, "slab_gap_eV": 4.084, "highest_filled_state_shares": {"O": 0.96, "Si": 0.0, "Hf": 0.04, "Ca": 0.0, "Sr": 0.0}, "lowest_empty_state_shares": {"O": 0.67, "Si": 0.28, "Hf": 0.01, "Ca": 0.0, "Sr": 0.05}, "threshold_shift_V": -1.595, "largest_force_left_eV_per_angstrom": 0.119, "dopants": {"Ca": {"effective_coordination_number": 5.52, "oxygen_bond_angstrom": 2.409, "share_of_its_oxygens_on_Si": 0.08, "share_of_its_oxygens_on_Hf": 1.0}, "Sr": {"effective_coordination_number": 5.42, "oxygen_bond_angstrom": 2.563, "share_of_its_oxygens_on_Si": 0.52, "share_of_its_oxygens_on_Hf": 0.63}}, "Si_O_Si_bridges": 41, "oxygens_on_one_Si": 14, "O_O_bonds": 0}, "structure_from_the_learned_potentials": {"cell_angstrom": [10.5, 10.5, 29.0], "elements": "O O Si O O O O O O O Si O O O Si Si O O Si Si O O Si Si O O Si O Si Si O Si Si Si Si Si O Si Si O Si O Si O O O O O Si O O O O O O Si O O O O O O O Si O O Si O O O O O Hf O O Hf O O O O O Hf Hf Hf O Hf O O O O Hf O O O Hf O O Hf Hf O O O O O O O Hf O O O Hf Hf Hf O O O O O O O O Hf O O O Hf Hf Hf O Hf O Hf O O Hf O O O O Hf Hf Hf O O Ca O O Sr Sr Sr Ca O O O Sr O Sr O O Sr", "tags": "0101110100101101000010010111110001110000000001010000111101111101111110002112122122111122222122111122112112122111211221212211211212222112112212211111111111111111", "positions_angstrom": [[8.918, 8.432, 8.349], [4.104, 8.606, 12.128], [9.775, 1.052, 7.116], [8.093, 10.264, 10.048], [8.977, 8.087, 11.024], [5.7, 0.062, 10.931], [4.837, 8.443, 7.947], [10.021, 4.861, 14.65], [6.283, 1.078, 8.563], [0.777, 1.049, 6.528], [8.1, 7.62, 12.337], [5.702, 6.305, 5.519], [0.304, 9.725, 10.07], [4.971, 6.598, 9.94], [7.134, 6.383, 6.391], [4.123, 1.175, 13.726], [3.78, 4.45, 5.264], [2.109, 9.531, 5.403], [1.842, 8.138, 6.245], [5.511, 2.351, 7.918], [7.786, 8.676, 13.495], [2.535, 3.349, 7.218], [4.111, 5.93, 5.915], [8.04, 3.715, 10.39], [6.579, 3.515, 7.695], [2.007, 2.739, 19.845], [0.629, 0.871, 9.82], [2.043, 4.439, 15.36], [2.85, 5.497, 16.332], [9.232, 9.139, 9.82], [4.159, 5.885, 7.539], [8.142, 3.76, 7.417], [2.794, 3.078, 8.787], [10.092, 2.568, 12.286], [0.7, 3.759, 14.745], [10.29, 6.268, 13.761], [8.94, 2.442, 6.816], [2.239, 0.499, 6.102], [9.228, 8.556, 6.759], [8.087, 7.658, 5.989], [5.133, 6.892, 8.382], [8.111, 5.044, 6.392], [3.501, 2.99, 5.953], [4.367, 2.756, 8.986], [4.866, 2.257, 6.443], [0.349, 1.602, 11.229], [2.849, 6.98, 5.596], [6.853, 4.746, 10.824], [3.508, 9.333, 8.277], [3.264, 0.193, 7.383], [6.653, 6.576, 7.933], [2.259, 8.384, 7.814], [6.614, 7.085, 11.91], [2.42, 4.214, 9.838], [0.861, 3.228, 13.172], [4.223, 9.964, 11.311], [0.204, 7.961, 6.301], [4.895, 2.549, 13.436], [7.35, 2.239, 10.573], [4.54, 5.423, 12.128], [5.953, 2.899, 16.267], [9.096, 1.819, 13.241], [8.663, 4.085, 8.928], [6.855, 0.77, 10.053], [3.44, 9.672, 9.861], [9.254, 3.742, 11.475], [5.754, 5.896, 11.229], [1.946, 1.644, 9.247], [8.918, 6.332, 12.879], [9.102, 10.183, 6.506], [2.8, 1.732, 5.171], [9.939, 0.973, 8.736], [10.342, 7.984, 23.403], [8.385, 2.76, 19.465], [7.902, 1.206, 15.582], [6.841, 2.736, 23.405], [1.739, 5.588, 20.041], [1.594, 4.029, 23.777], [3.341, 1.261, 22.015], [6.832, 5.532, 15.167], [10.34, 9.236, 21.819], [3.341, 2.735, 23.403], [6.159, 0.818, 16.162], [9.322, 9.546, 18.82], [10.214, 7.501, 14.838], [6.683, 6.56, 19.701], [8.592, 1.59, 23.829], [3.341, 6.512, 22.017], [6.842, 6.511, 22.017], [8.59, 9.279, 23.777], [8.592, 5.399, 22.304], [9.175, 9.119, 16.871], [10.342, 6.513, 22.013], [1.59, 1.588, 23.827], [1.714, 1.112, 16.269], [3.715, 9.808, 18.431], [10.282, 0.965, 18.151], [10.31, 5.659, 19.126], [3.342, 7.985, 23.404], [5.091, 1.589, 23.829], [8.597, 0.357, 20.224], [0.318, 8.217, 18.829], [10.341, 1.262, 22.016], [1.182, 9.749, 16.042], [2.017, 6.734, 16.901], [5.092, 6.839, 23.829], [5.618, 4.83, 16.484], [6.84, 9.234, 21.82], [10.34, 3.986, 21.823], [2.974, 1.662, 17.587], [5.676, 9.413, 18.636], [10.499, 2.097, 19.792], [6.843, 7.984, 23.404], [1.551, 0.287, 20.197], [9.748, 6.32, 17.375], [5.087, 4.03, 23.778], [8.588, 4.031, 23.779], [3.563, 4.713, 17.613], [6.842, 1.262, 22.017], [5.227, 0.273, 20.236], [8.594, 6.838, 23.829], [5.091, 0.148, 22.304], [6.654, 0.839, 18.183], [4.795, 2.69, 19.578], [3.341, 3.985, 21.819], [3.394, 4.214, 19.638], [6.715, 1.894, 19.908], [1.59, 0.149, 22.302], [5.066, 5.31, 20.228], [5.091, 5.399, 22.305], [5.09, 9.279, 23.777], [8.59, 0.15, 22.304], [6.841, 3.984, 21.821], [5.112, 7.777, 19.557], [3.31, 1.034, 19.458], [1.589, 9.28, 23.775], [6.058, 9.24, 16.64], [8.592, 5.757, 20.156], [3.341, 9.234, 21.82], [10.341, 2.735, 23.405], [0.431, 7.965, 16.681], [1.59, 5.399, 22.305], [1.59, 6.839, 23.829], [7.617, 8.345, 18.984], [7.861, 7.233, 16.482], [2.767, 1.374, 14.617], [6.648, 5.765, 17.894], [3.11, 3.46, 12.037], [5.332, 8.029, 14.157], [7.172, 3.36, 13.8], [8.914, 2.621, 17.182], [1.128, 6.223, 12.908], [5.092, 0.125, 14.496], [3.558, 0.674, 12.214], [2.652, 8.042, 19.76], [10.467, 3.794, 18.594], [2.576, 6.829, 11.173], [0.298, 2.503, 15.695], [4.175, 5.977, 15.529], [9.36, 10.189, 14.497]]}, "structure_after_r2SCAN": {"cell_angstrom": [10.5, 10.5, 29.0], "elements": "O O Si O O O O O O O Si O O O Si Si O O Si Si O O Si Si O O Si O Si Si O Si Si Si Si Si O Si Si O Si O Si O O O O O Si O O O O O O Si O O O O O O O Si O O Si O O O O O Hf O O Hf O O O O O Hf Hf Hf O Hf O O O O Hf O O O Hf O O Hf Hf O O O O O O O Hf O O O Hf Hf Hf O O O O O O O O Hf O O O Hf Hf Hf O Hf O Hf O O Hf O O O O Hf Hf Hf O O Ca O O Sr Sr Sr Ca O O O Sr O Sr O O Sr", "tags": "0101110100101101000010010111110001110000000001010000111101111101111110002112122122111122222122111122112112122111211221212211211212222112112212211111111111111111", "positions_angstrom": [[8.918, 8.432, 8.349], [4.126, 8.505, 12.035], [9.775, 1.052, 7.116], [8.093, 10.244, 10.033], [9.071, 8.134, 11.062], [5.689, 0.034, 10.932], [4.837, 8.443, 7.947], [10.048, 4.668, 14.496], [6.283, 1.078, 8.563], [0.777, 1.049, 6.528], [8.206, 7.48, 12.306], [5.702, 6.305, 5.519], [0.348, 9.677, 9.971], [4.977, 6.545, 9.921], [7.134, 6.383, 6.391], [3.95, 1.08, 13.689], [3.78, 4.45, 5.264], [2.109, 9.531, 5.403], [1.842, 8.138, 6.245], [5.511, 2.351, 7.918], [7.891, 8.374, 13.588], [2.535, 3.349, 7.218], [4.111, 5.93, 5.915], [8.05, 3.669, 10.384], [6.579, 3.515, 7.695], [2.061, 2.353, 19.627], [0.671, 0.826, 9.768], [2.033, 4.189, 15.247], [2.908, 5.188, 16.22], [9.257, 9.139, 9.812], [4.159, 5.885, 7.539], [8.142, 3.76, 7.417], [2.794, 3.078, 8.787], [10.053, 2.386, 12.234], [0.66, 3.51, 14.703], [10.434, 5.985, 13.537], [8.94, 2.442, 6.816], [2.239, 0.499, 6.102], [9.228, 8.556, 6.759], [8.087, 7.658, 5.989], [5.133, 6.892, 8.382], [8.111, 5.044, 6.392], [3.501, 2.99, 5.953], [4.367, 2.756, 8.986], [4.866, 2.257, 6.443], [0.361, 1.471, 11.188], [2.849, 6.98, 5.596], [6.852, 4.68, 10.824], [3.508, 9.333, 8.277], [3.264, 0.193, 7.383], [6.653, 6.576, 7.933], [2.259, 8.384, 7.814], [6.724, 7.066, 11.766], [2.424, 4.226, 9.827], [0.806, 2.961, 13.15], [4.209, 9.91, 11.3], [0.204, 7.961, 6.301], [4.662, 2.504, 13.432], [7.321, 2.209, 10.579], [4.601, 5.481, 12.153], [6.208, 2.648, 16.026], [9.004, 1.593, 13.087], [8.663, 4.085, 8.928], [6.841, 0.738, 10.052], [3.425, 9.66, 9.843], [9.277, 3.619, 11.444], [5.798, 5.877, 11.206], [1.952, 1.642, 9.199], [9.071, 6.163, 12.654], [9.102, 10.183, 6.506], [2.8, 1.732, 5.171], [9.939, 0.973, 8.736], [10.42, 7.561, 23.148], [8.454, 2.386, 19.282], [7.986, 0.773, 15.415], [6.919, 2.314, 23.151], [1.82, 5.184, 19.8], [1.672, 3.607, 23.523], [3.42, 0.838, 21.761], [6.802, 5.305, 14.854], [10.418, 8.813, 21.565], [3.42, 2.312, 23.149], [6.231, 0.502, 15.964], [9.428, 9.16, 18.623], [10.536, 7.261, 14.547], [6.769, 6.185, 19.451], [8.67, 1.168, 23.575], [3.42, 6.089, 21.763], [6.921, 6.088, 21.763], [8.668, 8.857, 23.523], [8.67, 4.976, 22.05], [9.318, 8.786, 16.663], [10.42, 6.091, 21.759], [1.668, 1.166, 23.573], [1.61, 0.824, 16.3], [3.806, 9.43, 18.204], [10.417, 0.662, 17.906], [10.395, 5.374, 18.852], [3.42, 7.562, 23.15], [5.169, 1.166, 23.574], [8.652, -0.035, 19.97], [0.379, 7.782, 18.65], [10.419, 0.84, 21.762], [1.324, 9.427, 15.931], [2.084, 6.369, 16.922], [5.17, 6.416, 23.575], [5.686, 4.547, 16.219], [6.919, 8.812, 21.566], [10.419, 3.563, 21.568], [3.065, 1.311, 17.42], [5.763, 9.06, 18.393], [10.564, 1.802, 19.583], [6.921, 7.561, 23.15], [1.626, -0.138, 19.948], [9.799, 6.003, 17.082], [5.165, 3.607, 23.524], [8.666, 3.608, 23.525], [3.691, 4.324, 17.389], [6.92, 0.839, 21.763], [5.325, -0.124, 19.996], [8.672, 6.416, 23.575], [5.17, -0.274, 22.05], [6.698, 0.537, 17.957], [4.854, 2.292, 19.401], [3.419, 3.562, 21.565], [3.472, 3.812, 19.41], [6.776, 1.53, 19.72], [1.668, -0.274, 22.048], [5.151, 4.935, 19.964], [5.169, 4.976, 22.051], [5.169, 8.856, 23.523], [8.668, -0.273, 22.05], [6.919, 3.561, 21.567], [5.216, 7.414, 19.293], [3.385, 0.622, 19.271], [1.668, 8.857, 23.521], [6.113, 8.923, 16.378], [8.678, 5.399, 19.89], [3.42, 8.811, 21.566], [10.42, 2.312, 23.151], [0.542, 7.631, 16.472], [1.669, 4.977, 22.051], [1.668, 6.416, 23.575], [7.714, 7.99, 18.718], [7.916, 6.983, 16.208], [2.6, 1.17, 14.582], [6.724, 5.456, 17.611], [2.953, 3.704, 12.217], [5.292, 7.788, 14.065], [7.043, 3.072, 13.562], [8.834, 2.293, 17.01], [1.26, 5.785, 12.663], [5.021, 0.037, 14.343], [3.459, 0.563, 12.168], [2.77, 7.601, 19.493], [10.506, 3.484, 18.387], [2.595, 6.797, 10.993], [0.222, 2.277, 15.636], [4.166, 5.731, 15.366], [9.542, 9.948, 14.312]]}, "run_times": ["melt and quench of 2 cells with the learned potential PET-MAD, 64 runs (160 atoms): 2,532 to 5,174 s each on 4 vCPUs (AMD EPYC, Intel Xeon).", "r²SCAN relaxation, 127 runs (160 atoms): 103 to 1,049 s each on 16 vCPUs (AMD EPYC, Intel Xeon).", "HSE06 single point, 4 runs (160 atoms): 415 to 643 s each on 16 vCPUs (AMD EPYC)."]}